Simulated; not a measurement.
{"formula": "Y4ZnPSe2", "space_group": "P2/m", "property": "optical response and colour of a metal", "method": {"name": "r²SCAN", "program": "dft", "known_error": "In our tests on 21 metals, its reflectance near 633 nm missed the measured one by 4 percentage points in the median, but by 19 to 28 in copper, TiN and AuAl₂, and in an earlier test by 38 in VN."}, "notes": ["The spectrum is that of independent particles, without local fields or spin–orbit coupling. The free electrons' damping isn't calculated, but taken as 0.1 eV. The transitions between bands are smeared by 0.1 eV, and their lifetimes, which would smooth peaks and dips, are left out.", "A reflectance is a flat surface's at normal incidence, and the colour is that of its mirror reflection in daylight. They and ε are means over polarisations. The film is free-standing and has that mean ε, and the sunlight is AM1.5G. The sphere is far smaller than the wavelength, and a value for a range is a mean over photon energy.", "The lowest plasmon is taken as the first energy at which ε₁ rises through zero with an ε₂ under 2, or under 5 if that zero is sharp. The strongest peak of energy loss can lie far higher. Over 8 eV ε₁ often grazes zero, so the plasmon can be many eV wide, and another zero could have counted. Its energy hasn't been tested against measurement."], "structure": {"cell": {"a": 7.063, "b": 4.01, "c": 7.157, "beta": 108.75}, "sites": [["Y", "2m", 0.2593, 0, 0.766], ["Y", "2n", 0.2519, 0.5, 0.243], ["Zn", "1a", 0, 0, 0], ["P", "1e", 0.5, 0.5, 0], ["Se", "1f", 0, 0.5, 0.5], ["Se", "1g", 0.5, 0, 0.5]], "relaxed_in": "r²SCAN", "starting_structure": "a calculated one from the Alexandria database"}, "values": {"unscreened_plasma_energy_of_free_electrons_eV": 2.51, "least_unscreened_plasma_energy_over_polarisations_eV": 2.3, "polarisation_of_plasmon_and_onset": "in the direction in which the crystal conducts best", "lowest_plasmon_eV": 15.9, "interband_onset_eV": null, "reflectance_percent": {"450 nm": 30, "550 nm": 30, "633 nm": 34, "650 nm": 36}, "permittivity_at_633_nm": {"ε1": 0.77, "ε2": 6.8}, "interband_ε2": {"0.5 eV": 37, "0.75 eV": 30, "1 eV": 21, "1.25 eV": 15, "1.5 eV": 11, "2 eV": 6.5, "3 eV": 7.1, "5 eV": 6.2}, "colour_CIELAB": {"L*": 62, "a*": 3, "b*": 0, "C*": 3}, "sunlight_absorbed_by_an_opaque_piece_percent": 56, "daylight_through_a_10_nm_film_percent": 53, "width_of_hyperbolic_range_eV": 0.0, "absorption_of_a_small_sphere_in_water_um2_per_um3": {"400 to 700 nm": 21, "700 to 1350 nm": 11}, "mean_interband_ε2_from_800_to_2500_nm": 22}, "ground_state": {"method": "r²SCAN", "program": "dft", "energy_above_hull_meV_per_atom": 69, "magnetic_order": "none"}, "notes_on_the_results": {"notes": ["The free electrons' plasma energy is 2.51 eV (2.7 at 30° from a, 2.5 along b and 2.3 at 49° from c). The plasmon is given for light polarised in the direction in which the crystal conducts best. That polarisation's ε₁ first rises through zero at 1.95 eV, but with an ε₂ of 7.6 that is too damped to count as a plasmon. The lowest zero that is sharp, or has little loss, is the plasmon at 15.90 eV.", "Up to 8 eV, the mean ε₂ of the transitions between bands has a local peak of 7.0 at 6.3 eV. For light polarised in the direction in which the crystal conducts best, the ε₂ of the transitions between bands is already over 1 at 0.3 eV, the lowest energy that is looked at, so no onset is given. A clear window, in which it stays under 1 just above the plasmon, is looked for only where the plasmon lies under 5 eV.", "At 633 nm, depending on the polarisation, the reflectance runs from 30 to 37%, a contrast of 7 points.", "The absorption of a small sphere of it in water has no strong, clear peak between 0.5 and 5 eV, but rises to 43 μm² per μm³ by 5 eV. The sphere's plasmon needs ε₁ near −3.5 and a small ε₂.", "From 6.41 eV to 7.01 eV, ε₁ is negative for one polarisation and positive for another, and that is the widest of several such stretches. But to count as hyperbolic it has to be larger in size than ε₂ in both, and no such range is 0.05 eV wide. Within that stretch it comes nearest at 6.85 eV, where ε is −0.86 + 7.0i at 3° from a and 0.94 + 7.6i nearly perpendicular to the ab plane."]}, "run_times": {"this_property": ["r²SCAN single point with independent-particle optics (8 atoms, 324 k-points, 122 bands, k·p interpolation between the k-points): 2.3 min on 4 vCPUs (AMD EPYC)."]}}